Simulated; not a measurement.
{"material": "amorphous Si₆₃Zn₂₅Al₁₂ oxide", "nominal_atomic_percent": {"Al": 4.46, "O": 62.83, "Si": 23.42, "Zn": 9.29}, "how_its_cells_were_made": "The learned potential PET-MAD-S 1.6 cooled 6 melts of about 99 atoms (starting temperature 3900 to 4500 K) at 86 to 98 K/ps, with its pressure corrected to DFT's, to 45% of their starting temperature, and then to 300 K in a few ps. VASP, in r²SCAN+rVV10 without spin, then relaxed each glass's atoms and volume at 0 K. Springs kept the hot anions from pairing. So fast a quench leaves more disorder than a real glass has, and the composition may really crystallise or unmix.", "cells": 6, "density": {"method": "The volume that VASP's r²SCAN+rVV10 gave after the learned potential's quench.", "known_error": "It was 4% from the measured density (root mean square) in 45 oxide glasses and dense films.", "g_per_cm3": 2.86}, "thermal_conductivity": {"method": "Calculated by the harmonic theory of Allen and Feldman, in r²SCAN+rVV10 without spin, by our plane-wave PAW DFT code. That relaxed each cell's atoms again at its volume, to 0.003 eV/Å, and found its force constants by perturbation theory, at 500 eV and Γ. They were interpolated to 4×4×4 wavevectors, with the long-ranged forces of the Born charges. A mode's diffusivity sums its couplings to the others by the heat flux, and we gave that sum's delta function a Gaussian's standard deviation of 1.4 to 1.5 meV, which is four spacings of the lower half of the modes. The modes have Bose–Einstein statistics, and the structure is frozen at every temperature. Anharmonicity, the long free paths of sound waves, any electrons' heat and a film's interfaces are left out.", "known_error": "It usually reads low, and it failed its check on films. For about 55 bulk oxide glasses at room temperature, it gave a median 0.8 of the measured value, and 0.65 to 1.1 for eight in ten. About a quarter of those were measured as diffusivities, which we multiplied by our own heat capacities. For 19 oxide and nitride films the median was 0.8 too, but that range was 0.5 to 1.6, and it predicted the changes between one laboratory's films no better than assuming none. In–Zn and In–Ga–Zn oxides read 0.45 to 0.75, and no oxide of Hf or Zr could be checked. Other temperatures are nearly unchecked, and the cold values can be much lower still, as Si₃N₄'s was at 100 K.", "numerical_tests": "In tests on three to fourteen oxide cells each, other k-points, a higher cutoff or HSE06 moved the value at 300 K by under 2%. Twice the atoms moved Al₂O₃'s by 2%, and SiO₂'s by −1 ± 8%. VASP's force constants, with our own sum, agreed within 3% in two cells.", "cautions": ["Some of these results are doubtful; see the notes after them."], "at_300_k_w_per_m_k": 0.794, "its_standard_error_over_the_cells": 0.03, "by_cell_at_300_k_w_per_m_k": {"1": 0.908, "2": 0.794, "3": 0.757, "4": 0.842, "5": 0.731, "6": 0.729}, "thermal_diffusivity_at_300_k_mm2_per_s": 0.418, "by_temperature_w_per_m_k": {"100 K": 0.417, "150 K": 0.565, "200 K": 0.667, "250 K": 0.739, "300 K": 0.794, "400 K": 0.868, "500 K": 0.914, "600 K": 0.944}, "notes_on_the_results": {"cautions": ["In cell 3, some interpolated modes away from Γ are imaginary, and are left out.", "Cell 4: It had an imaginary mode of 7.4 cm⁻¹ at Γ, and was pushed along that and relaxed again."]}}, "minimum_thermal_conductivity": {"method": "Cahill and Pohl's formula, for comparison, with the speeds of sound from Voigt's averages of VASP's r²SCAN+rVV10 elastic constants. For those a learned potential proposed how the ions follow a strain.", "known_error": "For about 75 oxides and nitrides, the value at 300 K was a median 1.0 times the measured one, and 0.7 to 1.6 for eight in ten. Such cells' Young's moduli average about a fifth under the measured ones, so the speeds are probably a tenth low.", "longitudinal_and_transverse_speeds_km_per_s": [5.25, 3.06], "at_300_k_w_per_m_k": 0.97, "at_high_temperature_w_per_m_k": 1.1}, "thermodynamics": {"method": "Our harmonic sums over the same r²SCAN+rVV10 modes of our DFT code, at constant volume.", "known_error": "They weren't checked against measurements. They leave out anharmonicity, expansion, the glass transition and the configurational entropy.", "heat_capacity_j_per_g_k": {"100 K": 0.26, "150 K": 0.391, "200 K": 0.5, "250 K": 0.589, "300 K": 0.662, "400 K": 0.772, "500 K": 0.845, "600 K": 0.894}, "vibrational_entropy_at_300_k_j_per_k_and_mole_of_atoms": 16.2, "zero_point_energy_mev_per_atom": 94.3}, "vibrations": {"method": "Our sums over the same harmonic r²SCAN+rVV10 modes and Allen–Feldman diffusivities of our DFT code, with the cells pooled. A participation ratio is 1 where all atoms share a mode's energy equally.", "known_error": "They weren't checked against measurements. In four cells of various glasses, VASP's wavenumbers agreed within about 5 cm⁻¹ (root mean square). So small a cell describes the lowest band poorly, and overstates a localised mode's participation ratio.", "columns": ["per cent of the modes", "their mean diffusivity in mm²/s", "per cent of the conductivity at 300 K", "their mean participation ratio at Γ", "per cent of the infrared intensity at Γ, by the Born charges of every cell"], "by_wavenumber_per_cm": {"0 to 100": [7.9, 0.694, 20.5, 0.26, 0.4], "100 to 200": [14.2, 0.572, 29.3, 0.4, 1.4], "200 to 300": [12.5, 0.456, 19.1, 0.45, 2.0], "300 to 400": [12.2, 0.365, 13.4, 0.45, 5.0], "400 to 500": [11.5, 0.274, 8.2, 0.42, 9.3], "500 to 600": [7.0, 0.203, 3.1, 0.29, 6.2], "600 to 700": [5.4, 0.241, 2.3, 0.28, 4.5], "700 to 800": [6.2, 0.199, 1.7, 0.27, 6.4], "800 to 900": [4.8, 0.112, 0.6, 0.15, 9.6], "900 to 1000": [4.7, 0.1, 0.4, 0.1, 14.7], "1000 to 1100": [7.2, 0.165, 0.7, 0.15, 25.2], "1100 to 1200": [5.2, 0.254, 0.6, 0.14, 13.5], "1200 to 1300": [1.2, 0.142, 0.1, 0.06, 1.7]}}, "dielectric_response": {"method": "Perturbation theory in r²SCAN+rVV10 by our DFT code, on a shifted 2×2×2 mesh, with the ions' part from the harmonic modes at Γ. One soft mode can dominate that part in a cell, so these are medians over every cell.", "known_error": "These weren't themselves checked against measurements. In 356 oxide cells both constants were a median 2% above those of a method in VASP, whose static constant erred by about 25% against measured oxides. That one was 1.6 to 1.8 times too high for five of nine films with much La or Zr, and only 0.4 to 0.6 of the four highest measured constants, those of Nb₂O₅, SrTa₂O₆, LaLuO₃ and a bismuth borate.", "electronic_dielectric_constant": 2.46, "static_dielectric_constant": 5.87, "mean_born_charges_e": {"Al": 2.67, "O": -1.67, "Si": 3.16, "Zn": 2.01}}, "run_times": ["r²SCAN+rVV10 relaxation, perturbation theory with a field and Allen–Feldman sums in our DFT code, 6 runs (97 to 102 atoms): 388 to 990 s each on 16 vCPUs (AMD EPYC)."]}